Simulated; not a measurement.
{"formula": "La2MgSn9", "space_group": "P4/mmm", "property": "electric field gradients and quadrupole couplings", "method": {"name": "r²SCAN", "program": "dft", "known_error": "In our tests on 74 crystals, 83 quadrupole couplings of various elements lay typically 10% from the measured ones, and within 25% four times in five, though small ones can be far off."}, "notes": ["The gradients are for atoms at rest. Vzz is the tensor's principal value of largest size. A coupling is the size of eQVzz/h, for the isotope's tabulated quadrupole moment Q (Stone, IAEA, INDC(NDS)-0833, 2021). A site's number counts its element's sites in the structure's order.", "Spin–orbit coupling is left out, which can move the gradients at and beside Sn. In our tests it moved some heavy elements' by next to nothing, and Bi's in Bi₂Se₃ by over half.", "The remaining notes are on the crystal's structure and ground state.", "r²SCAN puts grey tin, the reference for Sn, about 0.1 eV per atom too far below white tin, the metal (against the real difference in Mehl et al., arXiv:2010.07168). So a metal's formation energy can be about 0.1 eV too high for each Sn atom, as our fit to measured intermetallics also finds, with a wide scatter. That changes its energy above the hull only where elemental Sn is a competing phase."], "caution": "Some of these results are doubtful; see the notes after them.", "structure": {"cell": {"a": 4.779, "c": 14.144}, "sites": [["La", "2g", 0, 0, 0.3342], ["Mg", "1a", 0, 0, 0], ["Sn", "1c", 0.5, 0.5, 0], ["Sn", "2e", 0, 0.5, 0.5], ["Sn", "2h", 0.5, 0.5, 0.3267], ["Sn", "4i", 0, 0.5, 0.1546]], "relaxed_in": "r²SCAN", "starting_structure": "a calculated one from the Alexandria database"}, "values": {"sites": {"La": {"Vzz_1e21_V_per_m2": 1.11, "asymmetry": 0.0, "Vzz_axis": "along c", "isotope": "139La", "quadrupole_coupling_size_MHz": 5.55, "highest_NQR_line_MHz": 1.19}, "Mg": {"Vzz_1e21_V_per_m2": -0.11, "asymmetry": 0.0, "isotope": "25Mg", "quadrupole_coupling_size_MHz": 0.514, "highest_NQR_line_MHz": 0.154}, "Sn1": {"Vzz_1e21_V_per_m2": null}, "Sn2": {"Vzz_1e21_V_per_m2": 18.8, "asymmetry": 0.01}, "Sn3": {"Vzz_1e21_V_per_m2": 19.5, "asymmetry": 0.0}, "Sn4": {"Vzz_1e21_V_per_m2": 12.5, "asymmetry": 0.23}}}, "ground_state": {"method": "r²SCAN", "program": "dft", "energy_above_hull_meV_per_atom": 74, "magnetic_order": "none"}, "notes_on_the_results": {"notes": ["In 10²¹ V/m², Vzz comes out as −0.2 (asymmetry 0.00) at Sn1. That isn't given as a value, since it changes much with the k-points.", "At Mg, Sn2, Sn3 and Sn4, a coarser mesh of k-points may change the gradient by up to a quarter, or by 0.04 × 10²¹ V/m² where it is small."]}, "run_times": {"this_property": ["r²SCAN single point with electric field gradients (12 atoms, 588 k-points): 15 s on 16 vCPUs (AMD EPYC).", "r²SCAN single point with electric field gradients (12 atoms, 288 k-points): 32 s on 4 vCPUs (AMD EPYC).", "Together these used 6.1 vCPU-minutes."]}}